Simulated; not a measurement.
{"formula": "Ni5RuPt6", "space_group": "Immm", "property": "electric field gradients and quadrupole couplings", "method": {"name": "r²SCAN", "program": "our DFT code", "known_error": "These runs use our DFT code's usual PAW data, as the ground state did."}, "notes": ["The gradients are for atoms at rest. Vzz is the tensor's principal value of largest size. A coupling is the size of eQVzz/h, for the isotope's tabulated quadrupole moment Q (Stone, IAEA, INDC(NDS)-0833, 2021). A site's number counts its element's sites in the structure's order.", "Spin–orbit coupling is left out, which can move the gradients at and beside Pt. In our tests it moved some heavy elements' by next to nothing, and Bi's in Bi₂Se₃ by over half.", "The gradients are those of the magnetic state, whose order, uneven filling of the orbitals or slight distortion can give a site a gradient or an asymmetry that the structure's symmetry forbids. Where it makes a site's atoms differ, the largest is given. An NQR line leaves out the hyperfine field of that order, which would split it.", "The remaining notes are on the crystal's structure and ground state.", "The magnetic orders were compared without spin–orbit coupling, which is strong on Ru, and can change which is lowest.", "r²SCAN can give a metal moments that are too large, or that the real one lacks, and can choose the wrong order."], "caution": "Some of these results are doubtful; see the notes after them.", "structure": {"cell": {"a": 3.825, "b": 7.307, "c": 11.513}, "sites": [["Ni", "2a", 0, 0, 0], ["Ni", "4i", 0, 0, 0.3383], ["Ni", "4j", 0.5, 0, 0.1682], ["Ru", "2d", 0.5, 0, 0.5], ["Pt", "4h", 0, 0.2578, 0.5], ["Pt", "8l", 0, 0.2448, 0.1681]], "relaxed_in": "r²SCAN", "starting_structure": "a calculated one from the Alexandria database"}, "values": {"sites": {"Ni1": {"Vzz_1e21_V_per_m2": -4.75, "asymmetry": 0.48, "isotope": "61Ni", "quadrupole_coupling_size_MHz": 18.6, "highest_NQR_line_MHz": 9.65}, "Ni2": {"Vzz_1e21_V_per_m2": 2.21, "asymmetry": 0.95, "isotope": "61Ni", "quadrupole_coupling_size_MHz": 8.64, "highest_NQR_line_MHz": 4.93}, "Ni3": {"Vzz_1e21_V_per_m2": 3.82, "asymmetry": 0.27, "isotope": "61Ni", "quadrupole_coupling_size_MHz": 15.0, "highest_NQR_line_MHz": 7.57}, "Ru": {"Vzz_1e21_V_per_m2": -0.56, "asymmetry": 0.26, "isotope": "101Ru", "quadrupole_coupling_size_MHz": 6.28, "highest_NQR_line_MHz": 1.86}, "Pt1": {"Vzz_1e21_V_per_m2": 3.8, "asymmetry": 0.58, "Vzz_axis": "along b"}, "Pt2": {"Vzz_1e21_V_per_m2": 3.57, "asymmetry": 0.75, "Vzz_axis": "along b"}}}, "ground_state": {"method": "r²SCAN", "program": "our DFT code", "energy_above_hull_meV_per_atom": 31, "magnetic_order": "ferromagnetic"}, "notes_on_the_results": {"notes": ["At Pt1, a coarser mesh of k-points changes the gradient by 5%.", "By Löwdin's projections in our DFT code, Pt1's d orbitals hold 8.97 electrons, and dxy + dx²−y² − (dxz + dyz)/2 − dz² is −0.05, with z along the axis of Vzz; Pt2's d orbitals hold 9.00 electrons, and dxy + dx²−y² − (dxz + dyz)/2 − dz² is −0.08, with z along the axis of Vzz. These counts move charge from anions to cations, so they compare only between sites with like neighbours, and to about 0.03 electron. A positive imbalance makes Vzz more positive, but uneven p orbitals, which aren't counted, often outweigh it.", "The gradient at Pt1 and Pt2 is what is left of large parts that cancel.", "The gradient at Ni1, Ni2 and Ni3 is less sure than the known error says. In our repeats of gradients over 0.3 × 10²¹ V/m² that passed our other checks, our DFT code's and VASP's sizes differed by over a quarter at 17 of 48 sites of Ni, against 4% of the sites of most other elements.", "At Ni1, Ni2, Ni3 and Ru, a coarser mesh of k-points may change the gradient by up to a quarter, or by 0.04 × 10²¹ V/m² where it is small.", "We haven't compared a gradient at Pt1 and Pt2 with measurement, so the known error doesn't cover it.", "Where the asymmetry is near 1, Vzz's sign and axis say little."]}, "run_times": {"this_property": ["Our DFT code, r²SCAN single point with electric field gradients, 3 runs (12 atoms, 1,152 k-points, spin-polarised): 58 s to 9.4 min each on 16 vCPUs (Intel Xeon), summing to 12 min.", "Our DFT code, r²SCAN search for the lowest filling of the orbitals with electric field gradients (12 atoms, 1,152 k-points, spin-polarised): 4.0 min on 16 vCPUs (Intel Xeon).", "Our DFT code, r²SCAN single point with electric field gradients on a coarser k-mesh as a check (12 atoms, 540 k-points, spin-polarised): 39 s on 16 vCPUs (Intel Xeon).", "Our DFT code, r²SCAN single point (12 atoms, 540 k-points, spin-polarised): 85 s on 16 vCPUs (Intel Xeon).", "Together these used 4.7 vCPU-hours."]}}